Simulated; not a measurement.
{"formula": "MnTcBr6", "space_group": "P-31m", "property": "refractive index and optical absorption", "method": {"name": "r²SCAN+U+rVV10 by independent particles, moved to HSE06's gap, without excitons, local fields, phonons or spin–orbit coupling", "program": "dft", "known_error": "We have no test on magnets, and in our tests on 54 other crystals with direct gaps over 1.2 eV, it missed the refractive index measured below the gap by 3% on average."}, "notes": ["In a magnet one shift for all transitions is crude, and those within an ion's own shell, which colour many such crystals, are missing. Its magnetic order, with its orbitals, has less symmetry than the given structure, and so adds to any difference between polarisations. Domains, or warmth, would average that part out. Local fields would lower the index and the absorption most for light polarised perpendicular to its chains.", "The onsets share the error of HSE06's gap. In our tests on 44 magnetic insulators of 3d metals, HSE06 missed the measured gap, mostly an edge of absorption, by 0.7 eV on average, and was usually too wide.", "The remaining notes are on the crystal's structure and ground state.", "r²SCAN+U+rVV10 can choose the wrong magnetic order, or give one to a crystal that really has none."], "caution": "Some of these results are doubtful; see the notes after them.", "values": {"refractive_index_at_long_wavelengths": 2.23, "electronic_permittivity": 4.95, "refractive_index_at_589_nm": 2.53, "refractive_index_at_589_nm_by_polarisation": {"across c": 2.44, "along c": 2.7}, "birefringence_at_long_wavelengths": 0.151, "birefringence_at_589_nm": 0.282, "abbe_number": null, "onset_of_direct_absorption_at_1_per_μm_eV": 2.32, "onset_above_band_gap_eV": 0.1, "onset_of_direct_absorption_at_10_per_μm_eV": 2.45, "direct_absorption_at_589_nm_per_μm": 0, "efficiency_of_an_ideal_solar_cell_0.5_μm_thick_by_direct_absorption_percent": 15.5}, "structure": {"cell": {"a": 6.511, "c": 6.356}, "sites": [["Mn", "1a", 0, 0, 0], ["Tc", "1b", 0, 0, 0.5], ["Br", "6k", 0.3143, 0, 0.2671]], "relaxed_in": "r²SCAN+U+rVV10 (U = 1.7 eV on Mn)", "starting_structure": "a calculated one from the Alexandria database"}, "ground_state": {"method": "r²SCAN+U+rVV10", "program": "dft", "energy_above_hull_meV_per_atom": 29, "magnetic_order": "antiferromagnetic", "kind_of_order_is_decided_in_this_method": false}, "notes_on_the_results": {"notes": ["Every transition is moved up by 0.83 eV, which makes the least direct gap 2.28 eV, as in HSE06. The band gap in HSE06 is 2.22 eV, and without phonons nothing is absorbed between the two.", "The transition across r²SCAN+U+rVV10's least direct gap is forbidden or nearly so: its Kane energy 2|p|²/m is under 0.01 eV. The first transition at that point whose mean Kane energy is 1 eV or more lies 1.81 eV higher.", "The polarisations' onsets lie close together: their spread, from where one reaches 1 per μm to where all do, is 0.06 eV.", "Up to 9 eV, the mean ε₂, smoothed by 0.1 eV, has 6 peaks, of which the lowest in energy and the most prominent are 3.1 at 2.6 eV, 3.6 at 3.4 eV, 3.3 at 4.2 eV and 5.1 at 6.0 eV.", "The mean index rises by 0.2099 from 656 to 486 nm, for an Abbe number of 7.3, which doesn't count, since the crystal absorbs at or near those wavelengths.", "Sunlight (AM1.5G) offers 10.3 mA/cm² above the band gap of 2.22 eV, of which a film 500 nm thick on a mirror, with no reflection at its front, absorbs 8.8 by direct transitions. With only the radiative loss of a perfect absorber with that gap, a film's efficiency would be 15.5%.", "The order of its spins splits polarisations that the given structure makes alike, so the spread of the onsets is unsure, and the birefringence may owe something to that order.", "The remaining notes are on the crystal's structure and ground state.", "The crystal's relaxation began in space group C2/m with 8 atoms in the primitive cell, and ended within 0.03 Å of the higher symmetry of space group P-31m.", "The crystal lies 29 meV per atom above another structure of this formula, one from our own calculations in space group P312.", "The magnetic order is undecided, since the lowest states are too close to rank with confidence.", "The gap depends on the order: in r²SCAN+U+rVV10 and on the same k-points, another state, with a net moment of 2.0 μB per formula unit, has a gap that is 0.12 eV narrower.", "The crystal has moments on Tc, which has no U, and in our tests on such compounds the gap in r²SCAN+U+rVV10 was typically a third of HSE06's."]}, "run_times": {"this_property": ["HSE06 single point with band energies (16 atoms, 18 k-points, bands at 8 k-points, spin-polarised): 98 s on 16 vCPUs (Intel Xeon).", "r²SCAN+U+rVV10 single point with independent-particle optics (16 atoms, 96 k-points, 175 bands, k·p interpolation between the k-points, spin-polarised): 2.6 min on 16 vCPUs (Intel Xeon).", "r²SCAN+U+rVV10 single point with independent-particle optics (16 atoms, 96 k-points, 1 k-point for the optics, 46 empty bands, spin-polarised): 36 s on 16 vCPUs (AMD EPYC).", "Together these used 77 vCPU-minutes."]}}